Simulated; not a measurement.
{"defect": "a vacancy of O", "place": "9.9 Å from the electrode's outer plane at interface 1, in the monoclinic HfO₂", "stack": "monoclinic HfO₂(010) between TiN(001) electrodes", "series": ["A vacancy of O (3-fold in the interior), in a stack of monoclinic HfO₂(010) between TiN(001) electrodes, by its depth"], "model": "The clean cell has 288 atoms and an area of 107 Å², with sides of 10.6 and 10.7 Å. It repeats the electrode and the oxide with no vacuum, so it's a shorted capacitor with two interfaces, whose outer planes of metal are 21.5 Å apart. The electrode is 5 atomic planes of rock-salt TiN(001). It's strained by +2.5% and −3.0% in the plane, to fit the oxide, which has r²SCAN's lattice. The oxide has its exact formula, with no further oxygen for the electrode. From interface 1 to 2, its planes of 8 cations have 12, 12, 16, 16, 16, 16, 13 and 11 O atoms before, between and after them. The electrode has drawn O outwards, so that the oxide's outer layers are rebuilt and have O vacancies of their own. The learned potential PET-MAD annealed its faces from 2200 K, with springs that kept the electrode whole and the layers from mixing. r²SCAN took the lowest of 3 such stacks, tried 14 local disturbances on it (none of the last round lowered it by over 0.06 eV), and relaxed its atoms and period. It is one model, and a real interface has many structures. ", "method": "Plane-wave PAW DFT, with waves that fade out about a cutoff of 510 eV and end at 561, a shifted 2×2×1 k-mesh and 0.2 eV of Gaussian smearing, extrapolated to none. The meta-GGA r²SCAN and the screened hybrid HSE06 each relaxed all the atoms, and the meta-GGA LAK is a single point on r²SCAN's structures. Each functional's last run had a search for lower electronic states, and a free spin unless a note says otherwise. A hybrid gives the oxide the widest gap of these, and is the least suited to the metal. The learned potential PET-MAD relaxed 9 starts at this site. r²SCAN relaxed 2 of the resulting forms and the unrelaxed site, and then the lowest with its ions moved as for a higher and a lower charge. HSE06 began from r²SCAN's lowest, from any near rival of another charge, from the unrelaxed site, and with those moves if a level lay near the Fermi level. Before r²SCAN's lowest form was chosen, another learned potential relaxed 64 distortions of the best so far, which gave no new form to try. The lattice is the clean stack's. Every formation energy includes r²SCAN's step to a 4×4×1 mesh, which is −0.00 eV. The oxide's band edges are its bulk's in the same functional, lined up by the potential at its inner atoms. The cell is neutral, so any charge on the defect comes from the electrodes, whose Fermi level sets it. Every value is for this cell's 9.4 × 10¹³ defects per cm², with no correction to a lone defect. Inside the oxide that density favours smaller charges, lowers a positive defect's levels and raises a negative one's. No value has vibrations or temperature.", "known_errors": "Against 10 measured barriers for electrons, in stacks with stoichiometric interfaces, HSE06 was 1.34 eV off on average (42% of their size), mostly too low. That failed our check, as it did no better between like cases than predicting no change. Against 8 measured barriers for electrons, in stacks with oxidised interfaces, HSE06 was 0.80 eV off on average (25% of their size), mostly too low. That failed our check, as it did no better between like cases than predicting no change. A defect's shift of the barrier had the measured sign in 9 of 9 cases in HSE06, as a median over sites, though 7 of those medians were under 0.1 eV. No formation energy or size of a shift was checked. Where this model's barriers differ from a real gate's, a defect inside the oxide can take another charge there, and its energy differs by about its charge times that. In r²SCAN, doubling the cell's area (at one k-point) lowered the formation energies of charged defects inside the oxide by 0.07 to 0.21 eV in HfO₂ (four cases, averaging 3.5% of their mean size) and by 0.4 to 0.5 eV in SiO₂ (three, 23%). It moved two in amorphous Al₂O₃ by −0.1 and +0.7 eV, the second of which had rebuilt the small cell's glass, and two at an interface by up to 0.06 eV. A harder search, from other random starts, agreed within 0.02 eV in 22 of 23 sampled cases, and lowered one O vacancy in a glass by 1.4 eV (23%). Both used only PET-MAD. Further starts from another learned potential lowered 5 of 50 cases by over 0.1 eV, by a median of 0.4 eV (19%) and up to 4.8, and the method says whether this case had those. No search annealed, so a lower form can still be missed, above all in a glass.", "notes": ["The clean oxide has filled states of its own in its gap, 0.6 eV under the Fermi level in r²SCAN."], "conventions": "A formation energy exchanges atoms with O₂ molecules. Edges and peaks count from the Fermi level, and the near atoms' places from the defect, with z rising through the oxide from interface 1 to 2. The barrier runs from the Fermi level to the oxide's conduction edge, and HSE06's is for its own relaxed stack. The bands' shift fades towards a far electrode because the two are shorted. A peak is one in the density of Kohn–Sham states on the oxide's atoms near the defect, between −5 and +2.8 eV, and isn't a charge transition level. An orbital of both spins that lay wholly on those atoms would count as two states. The defect's charge state counts from the clean site, and is inferred from the count of electrons, the spin and the electrode's gain of Bader electrons, where those agree. Other charge states are given if they were found within 0.7 eV in r²SCAN, or 0.35 in HSE06. The electrode's gain is a tenth to four fifths of the charge, since the oxide's polarisation offsets part of it, and its outer layer can take part. The energy of moving this site's O atom elsewhere is the vacancy's formation energy plus that of the O in its new place, in a separate cell with r²SCAN's structure, so the two don't interact. A negative scavenging energy means that the electrode's interior would take it. An O that is added at the interface often takes another's site and pushes that one along it or into the oxide, so its energy depends on this model's structure.", "the_site_in_the_clean_stack_in_r²SCAN": [{"atom": "O198", "bonds_angstrom": ["Hf 2.02", "Hf 2.04", "Hf 2.13"], "bader_charge": -1.34}], "formation_energy_eV": {"HSE06": 6.54, "LAK": 6.72, "r²SCAN": 6.82}, "inferred_charge_state": {"HSE06": "0", "LAK": "0", "r²SCAN": "0"}, "scavenging_energies_eV": {"on an inner site of the electrode's N, which is pushed towards the interface or into it": {"HSE06": 6.91, "LAK": 6.98, "r²SCAN": 6.91}, "in a vacancy of N that the electrode already has": {"HSE06": 2.53, "LAK": 2.28, "r²SCAN": 2.25}}, "agreement_of_the_functionals": {"formation_energy": "the same sign in all, with a spread of 0.28 eV, or 4% of its mean size"}, "relaxed_structure": {"HSE06": {"bonds_angstrom": {"Hf182": {"O174": 2.02, "O186": 2.1, "O170": 2.13, "O196": 2.17, "O192": 2.2, "O166": 2.33, "Hf206": 3.73}, "Hf206": {"O222": 2.03, "O210": 2.09, "O194": 2.15, "O219": 2.17, "O189": 2.24, "O216": 2.26, "Hf182": 3.73}, "Hf202": {"O210": 2.02, "O185": 2.05, "O192": 2.11, "O213": 2.12, "O218": 2.26, "O195": 2.29}}, "distances_across_the_vacancy_angstrom": {"Hf206–Hf202": {"now": 3.28, "clean": 3.31}, "Hf182–Hf202": {"now": 3.33, "clean": 3.41}, "Hf182–Hf206": {"now": 3.73, "clean": 3.88}}, "largest_move_of_a_host_atom_angstrom": {"within 5 Å": 0.11, "beyond": 0.05}, "near_atoms_angstrom": {"Hf182": [-0.87, 0.98, -1.41], "Hf206": [-0.01, -1.69, 1.05], "Hf202": [1.75, 1.05, 0.65], "O192": [0.52, 2.39, -0.43], "O210": [1.69, -0.67, 1.69], "O186": [-2.59, -0.04], "O222": [-0.94, -0.64, 2.51], "O174": [-0.94, -0.68, -2.54], "O185": [2.68, 0.04, -0.87], "O194": [-1.29, -2.6, -0.43], "O189": [1.35, -2.57, -0.51], "O218": [0.36, 1.95, 2.19], "O196": [-2.12, 2.43, -0.39], "O170": [0.38, 1.85, -2.9], "Hf208": [-0.87, 3.32, 1.08], "O214": [-2.31, 1.95, 2.12], "Hf177": [2.63, -1.66, -2.02], "O219": [1.21, -3.09, 2.18], "O216": [-1.45, -3.1, 2.08], "O195": [3.19, 2.46, -0.43], "O213": [3.0, 1.97, 2.09], "O166": [-2.29, 1.88, -3.02]}}, "r²SCAN": {"bonds_angstrom": {"Hf182": {"O174": 2.02, "O186": 2.11, "O170": 2.12, "O196": 2.17, "O192": 2.2, "O166": 2.31, "Hf206": 3.72}, "Hf206": {"O222": 2.03, "O210": 2.09, "O194": 2.15, "O219": 2.18, "O189": 2.24, "O216": 2.26, "Hf182": 3.72}, "Hf202": {"O210": 2.02, "O185": 2.05, "O213": 2.11, "O192": 2.12, "O218": 2.26, "O195": 2.29}}, "distances_across_the_vacancy_angstrom": {"Hf206–Hf202": {"now": 3.29, "clean": 3.31}, "Hf182–Hf202": {"now": 3.32, "clean": 3.4}, "Hf182–Hf206": {"now": 3.72, "clean": 3.87}}, "largest_move_of_a_host_atom_angstrom": {"within 5 Å": 0.11, "beyond": 0.05}}}, "electrons": {"HSE06": {"oxide_edges_nearest_the_defect_in_the_clean_stack_eV": {"valence": -4.62}, "those_edges_as_the_layer_of_defects_shifts_them_eV": {"valence": -4.64, "conduction": 1.05}, "peaks_that_it_adds_in_that_gap": [{"eV": -1.4, "state": "filled", "states_on_the_near_atoms": 1.8, "mostly_on": ["Hf182", "Hf206", "Hf202"]}], "bader_electrons_gained_by_the_electrode": 0.0, "bader_charges": {"Hf182": 2.22, "Hf206": 2.41, "Hf202": 2.41}, "their_changes_from_the_clean_stack": {"Hf182": -0.54, "Hf206": -0.36, "Hf202": -0.36}, "spin_on_the_near_atoms_muB": 0.0, "shift_of_the_oxide's_bands_eV_by_distance_from_that_interface": {"5 Å": 0.0, "8 Å": -0.01, "12 Å": -0.01, "15 Å": -0.01, "17 Å": -0.01}}, "LAK": {"oxide_edges_nearest_the_defect_in_the_clean_stack_eV": {"valence": -3.95}, "those_edges_as_the_layer_of_defects_shifts_them_eV": {"valence": -3.95, "conduction": 0.86}, "peaks_that_it_adds_in_that_gap": [{"eV": -1.15, "state": "filled", "states_on_the_near_atoms": 1.8, "mostly_on": ["Hf182", "Hf206", "Hf202"]}], "bader_electrons_gained_by_the_electrode": -0.01, "bader_charges": {"Hf182": 2.19, "Hf206": 2.41, "Hf202": 2.44}, "their_changes_from_the_clean_stack": {"Hf182": -0.59, "Hf206": -0.37, "Hf202": -0.34}, "spin_on_the_near_atoms_muB": 0.0, "shift_of_the_oxide's_bands_eV_by_distance_from_that_interface": {"5 Å": 0.01, "8 Å": 0.01, "12 Å": 0.0, "15 Å": 0.0, "17 Å": 0.0}}, "r²SCAN": {"oxide_edges_nearest_the_defect_in_the_clean_stack_eV": {"valence": -3.8}, "those_edges_as_the_layer_of_defects_shifts_them_eV": {"valence": -3.8}, "peaks_that_it_adds_in_that_gap": [{"eV": -0.97, "state": "filled", "states_on_the_near_atoms": 1.8, "mostly_on": ["Hf182", "Hf206", "Hf202"]}], "bader_electrons_gained_by_the_electrode": 0.0, "bader_charges": {"Hf182": 2.19, "Hf206": 2.36, "Hf202": 2.37}, "their_changes_from_the_clean_stack": {"Hf182": -0.52, "Hf206": -0.37, "Hf202": -0.36}, "spin_on_the_near_atoms_muB": 0.0, "shift_of_the_oxide's_bands_eV_by_distance_from_that_interface": {"5 Å": 0.0, "8 Å": 0.01, "12 Å": 0.0, "15 Å": 0.0, "17 Å": 0.0}}}, "run_times": ["search of the defect's forms with the learned potential PET-MAD, 5 runs (287 to 289 atoms): 107 to 526 s each on 16 vCPUs (AMD EPYC).", "relaxation with r²SCAN, 19 runs (287 to 289 atoms): 193 to 729 s each on 16 vCPUs (AMD EPYC).", "single point with r²SCAN, 12 runs (287 to 289 atoms): 289 to 1,171 s each on 32 vCPUs (AMD EPYC).", "relaxation with r²SCAN, 5 runs (287 atoms): 628 to 1,633 s each on 32 vCPUs (AMD EPYC).", "relaxations with a learned potential, and not DFT, 5 runs (287 to 289 atoms): 9 to 16 s each on one shared H100.", "single point with HSE06, 7 runs (287 to 289 atoms): 201 to 312 s each on one H200.", "relaxation with HSE06 (288 atoms): 38 s on one H200.", "relaxation with HSE06, 3 runs (287 atoms): 54 to 215 s each on one H100.", "single point with LAK, 6 runs (287 to 289 atoms): 785 to 1,198 s each on 32 vCPUs (AMD EPYC, Intel Xeon).", "survey of an interstitial's places with the learned potential PET-MAD, 2 runs (289 atoms): 107 to 192 s each on 16 vCPUs (AMD EPYC).", "single point with PBEsol, 5 runs (287 to 289 atoms): 450 to 705 s each on 32 vCPUs (AMD EPYC)."]}